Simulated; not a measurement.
{"formula": "Fe4Ni15Pt", "space_group": "P4/mmm", "property": "Bader charges", "method": {"name": "r²SCAN, with Bader's analysis of the density", "program": "our DFT code", "known_error": "In our tests on over 100 crystals, our DFT code's and VASP's mean charges of an element differed by 0.01 e in the median, and by about 0.3 e at most, in perchlorates, where our DFT code's match a calculation with all the electrons."}, "notes": ["Sites are numbered by element in the order of the structure's list, and are given only where an element's atoms differ by 0.05 e or more.", "A Bader charge is not an oxidation state: in a salt it's usually smaller, and in an alloy it also counts how the atoms share the space.", "Our own script averages the atoms' charges, and gives any maximum of the density on a bond between two like atoms of a non-metal or metalloid to those atoms.", "Electrons between the atoms, as in an electride, count as an atom's unless the density has a maximum there.", "The values leave out spin–orbit coupling.", "The remaining notes are on the crystal's structure and ground state.", "r²SCAN puts the magnetic metals Cr, Fe and Co too low in energy beside many of their compounds, so one that has been made can seem unstable, most of all where that element is among its competing phases.", "r²SCAN can give a metal moments that are too large, or that the real one lacks, and can choose the wrong order."], "values": {"mean_charges_e": {"Fe": 0.52, "Ni": -0.09, "Pt": -0.68}, "charges_of_unlike_sites_e": {"Ni1": 0.21, "Ni2": -0.18, "Ni3": -0.14, "Ni4": -0.17, "Ni5": 0.02, "Ni6": -0.17}, "mean_basin_volumes_Å3": {"Fe": 10.1, "Ni": 10.9, "Pt": 16.4}}, "structure": {"cell": {"a": 3.541, "c": 17.63}, "sites": [["Fe", "2g", 0, 0, 0.203], ["Fe", "2g", 0, 0, 0.4011], ["Ni", "1c", 0.5, 0.5, 0], ["Ni", "2e", 0, 0.5, 0.5], ["Ni", "2h", 0.5, 0.5, 0.204], ["Ni", "2h", 0.5, 0.5, 0.4013], ["Ni", "4i", 0, 0.5, 0.106], ["Ni", "4i", 0, 0.5, 0.3025], ["Pt", "1a", 0, 0, 0]], "relaxed_in": "r²SCAN", "starting_structure": "a calculated one from the Alexandria database"}, "ground_state": {"method": "r²SCAN", "program": "our DFT code", "energy_above_hull_meV_per_atom": 13, "magnetic_order": "ferromagnetic"}, "run_times": {"this_property": ["Our DFT code, r²SCAN single point with Bader charges (20 atoms, 1,014 k-points, spin-polarised): 4.0 min on 16 vCPUs (Intel Xeon)."]}}